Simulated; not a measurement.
{"formula": "Cs2LiRhCl6", "space_group": "P-3m1", "property": "electric field gradients and quadrupole couplings", "method": {"name": "r²SCAN+rVV10", "program": "dft", "known_error": "In our tests on 74 crystals, 83 quadrupole couplings of various elements lay typically 10% from the measured ones, and within 25% four times in five, though small ones can be far off."}, "notes": ["The gradients are for atoms at rest. Vzz is the tensor's principal value of largest size. A coupling is the size of eQVzz/h, for the isotope's tabulated quadrupole moment Q (Stone, IAEA, INDC(NDS)-0833, 2021).", "The remaining notes are on the crystal's structure and ground state.", "In our tests on compounds of Rh, Ir, Pd, Pt or Au with oxygen or a halogen, the gap in r²SCAN+rVV10 was typically 30 to 50% narrower than HSE06's, which may itself be too wide."], "values": {"sites": {"Cs": {"Vzz_1e21_V_per_m2": 4.63, "asymmetry": 0.0, "isotope": "133Cs", "quadrupole_coupling_size_MHz": 0.384, "highest_NQR_line_MHz": 0.082}, "Li": {"Vzz_1e21_V_per_m2": 0.036, "asymmetry": 0.0, "isotope": "7Li", "quadrupole_coupling_size_MHz": 0.035, "highest_NQR_line_MHz": 0.018}, "Rh": {"Vzz_1e21_V_per_m2": 0.39, "asymmetry": 0.0}, "Cl": {"Vzz_1e21_V_per_m2": 18.5, "asymmetry": 0.13, "Vzz_axis": "towards a neighbouring Rh", "isotope": "35Cl", "quadrupole_coupling_size_MHz": 36.6, "highest_NQR_line_MHz": 18.3}}}, "structure": {"cell": {"a": 7.099, "c": 5.964}, "sites": [["Cs", "2d", "1/3", "2/3", 0.246], ["Li", "1a", 0, 0, 0], ["Rh", "1b", 0, 0, 0.5], ["Cl", "6i", 0.1561, 0.8439, 0.7301]], "relaxed_in": "r²SCAN+rVV10", "starting_structure": "a calculated one, made by putting other elements into a structure from the Materials Project or the Crystallography Open Database and relaxing it with the learned potential PET-OMat"}, "ground_state": {"method": "r²SCAN+rVV10", "program": "dft", "energy_above_hull_meV_per_atom": 0, "magnetic_order": "none"}, "notes_on_the_results": {"notes": ["Among the atoms of Cl, Vzz lies along 3 different directions.", "By Löwdin's projections, Cl's p orbital along the axis of Vzz holds 1.61 electrons, and the two across it 1.90 each on average. These counts move charge from anions to cations, so they compare only between sites with like neighbours, and to about 0.03 electron. In our tests such counts followed large changes of a gradient, but not always those of about 10%."]}, "run_times": {"this_property": ["r²SCAN+rVV10 single point with electric field gradients (10 atoms, 189 k-points): 21 s on 4 vCPUs (Intel Xeon).", "r²SCAN+rVV10 single point (10 atoms, 189 k-points): 19 s on 4 vCPUs (Intel Xeon).", "Together these used 2.7 vCPU-minutes."]}}